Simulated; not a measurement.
{"series": "CH3C(CH)CH3*, on the clean faces of conductors", "what_changes": "the face", "about": "These values are gathered from the members' own records, and the series may have further members that aren't given here. A pair of members is compared in the methods that have both. The methods disagree on it if two put it in opposite orders, each by more than any stated margin, and it's otherwise too close to tell if one is within that margin. Signs are counted likewise. A percentage is null where the mean size is within the margin. Agreement between methods doesn't show that they're right.", "quantities": [{"quantity": "the energy of 4 CH4(g) → CH3C(CH)CH3* + 4.5 H2(g), in eV", "methods_and_checks": ["Plane-wave PAW DFT. rev-vdW-DF2 made the structures and vibrations, from starts that learned potentials proposed, and r²SCAN+rVV10, optB88-vdW and RPBE are single points on those structures. optB88-vdW is close kin to rev-vdW-DF2, so their agreement shows little, and RPBE has no dispersion, so it binds large fragments too weakly. A star marks what is adsorbed. Each fragment is alone in its cell on a clean face, where a film that grows is crowded and rough. Energies are electronic, with no zero-point energy unless they say so. Against 9 binding energies of H, O and small molecules on Ru, Rh and Ir, derived from measurements, the mean absolute error was 0.33 eV (29% of the mean size) in rev-vdW-DF2, 0.49 (43%) in r²SCAN+rVV10, 0.33 (29%) in optB88-vdW and 0.29 (25%) in RPBE. In rev-vdW-DF2, all of them were too strong. RPBE's error is mostly that of NH₃ and two alkanes, which it binds too weakly or not at all. In rev-vdW-DF2, 7 differences between them of over 0.2 eV (0.61 on average) were 25% off, and 100% had the right sign. So rev-vdW-DF2 missed our pass mark (0.2 eV and 25%, with differences under 50% off and 85% right in sign). Trends between faces are barely tested. No measured case had a halogen, a precursor or a large ligand, or was on Mo or a compound."], "members": [{"member": "Al₃Ti(110)", "rev-vdW-DF2": 3.04, "r²SCAN+rVV10": 3.41, "optB88-vdW": 3.0, "RPBE": 4.3}, {"member": "CoAl(110)", "rev-vdW-DF2": 2.63, "r²SCAN+rVV10": 2.88, "optB88-vdW": 2.69, "RPBE": 4.04}, {"member": "Cu(111)", "rev-vdW-DF2": 3.66, "r²SCAN+rVV10": 3.81, "optB88-vdW": 3.63, "RPBE": 4.91}, {"member": "D0₂₃-ZrAl₃(110)", "rev-vdW-DF2": 2.75, "r²SCAN+rVV10": 3.11, "optB88-vdW": 2.69, "RPBE": 3.79}, {"member": "Ir(111)", "note": "In DFT 1 of its 3 starts didn't stay whole, and the lowest of those became CH3C(C)CH3* + H*, so this minimum may be a high and short-lived one, whose energy is no guide to how strongly the face binds it.", "rev-vdW-DF2": 2.26, "r²SCAN+rVV10": 2.46, "optB88-vdW": 2.31, "RPBE": 3.88}, {"member": "Mo(110)", "rev-vdW-DF2": 2.0, "r²SCAN+rVV10": 2.26, "optB88-vdW": 2.05, "RPBE": 3.51}, {"member": "Mo₅Si₃(110)", "rev-vdW-DF2": 2.64, "r²SCAN+rVV10": 2.98, "optB88-vdW": 2.63, "RPBE": 3.96}, {"member": "Ni(111)", "rev-vdW-DF2": 2.7, "r²SCAN+rVV10": 2.97, "optB88-vdW": 2.74, "RPBE": 4.26}, {"member": "Rh(111)", "rev-vdW-DF2": 2.37, "r²SCAN+rVV10": 2.51, "optB88-vdW": 2.44, "RPBE": 3.97}, {"member": "Ru(0001)", "rev-vdW-DF2": 2.07, "r²SCAN+rVV10": 2.23, "optB88-vdW": 2.17, "RPBE": 3.68}, {"member": "Ru(10-11)", "rev-vdW-DF2": 1.98, "r²SCAN+rVV10": 2.14, "optB88-vdW": 2.07, "RPBE": 3.51}, {"member": "Ru(10-15)", "rev-vdW-DF2": 2.06, "r²SCAN+rVV10": 2.23, "optB88-vdW": 2.13, "RPBE": 3.45}, {"member": "RuAl(110)", "rev-vdW-DF2": 2.52, "r²SCAN+rVV10": 2.8, "optB88-vdW": 2.57, "RPBE": 3.92}, {"member": "TaSi₂(10-12)", "rev-vdW-DF2": 2.56, "r²SCAN+rVV10": 2.86, "optB88-vdW": 2.53, "RPBE": 3.86}, {"member": "W(110)", "rev-vdW-DF2": 1.83, "r²SCAN+rVV10": 1.98, "optB88-vdW": 1.92, "RPBE": 3.33}, {"member": "hexagonal MoSi₂(10-11)", "rev-vdW-DF2": 2.62, "r²SCAN+rVV10": 2.91, "optB88-vdW": 2.59, "RPBE": 4.02}, {"member": "tetragonal MoSi₂(110)", "rev-vdW-DF2": 2.57, "r²SCAN+rVV10": 2.93, "optB88-vdW": 2.59, "RPBE": 4.16}, {"member": "β-Mo₂N(001)", "note": "In DFT 1 of its 5 starts didn't stay whole, and the lowest of those became CH3C(C)CH3* + H*, so this minimum may be a high and short-lived one, whose energy is no guide to how strongly the face binds it.", "rev-vdW-DF2": 2.29, "r²SCAN+rVV10": 2.55, "optB88-vdW": 2.32, "RPBE": 3.94}, {"member": "γ-TiAl(110)", "rev-vdW-DF2": 3.01, "r²SCAN+rVV10": 3.42, "optB88-vdW": 3.0, "RPBE": 4.39}], "agreement": {"margin": 0.05, "all methods but RPBE": {"on_each_member's_sign": {"agree": 19, "disagree": 0}, "on_each_pair's_order": {"agree": 146, "disagree": 1, "too_close_to_tell": 24}}, "all methods": {"on_each_member's_sign": {"agree": 19, "disagree": 0}, "on_each_pair's_order": {"agree": 126, "disagree": 19, "too_close_to_tell": 26}}, "r²SCAN+rVV10 against rev-vdW-DF2": {"on_each_member's_sign": {"agree": 19, "disagree": 0}, "on_each_pair's_order": {"agree": 149, "disagree": 0, "too_close_to_tell": 22}, "mean_difference": 0.257, "mean_absolute_difference_as_percent_of_the_mean_size": 10.3, "mean_absolute_difference_in_changes_between_members_as_percent_of_their_mean_size": 20.3}, "optB88-vdW against rev-vdW-DF2": {"on_each_member's_sign": {"agree": 19, "disagree": 0}, "on_each_pair's_order": {"agree": 155, "disagree": 0, "too_close_to_tell": 16}, "mean_difference": 0.0268, "mean_absolute_difference_as_percent_of_the_mean_size": 2.0, "mean_absolute_difference_in_changes_between_members_as_percent_of_their_mean_size": 11.7}, "RPBE against rev-vdW-DF2": {"on_each_member's_sign": {"agree": 19, "disagree": 0}, "on_each_pair's_order": {"agree": 134, "disagree": 15, "too_close_to_tell": 22}, "mean_difference": 1.44, "mean_absolute_difference_as_percent_of_the_mean_size": 57.4, "mean_absolute_difference_in_changes_between_members_as_percent_of_their_mean_size": 36.6}}}]}